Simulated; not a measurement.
{"formula": "ZrMnGe", "space_group": "P4/nmm", "property": "orbital make-up of the electronic states", "method": {"name": "r²SCAN, with Löwdin's projections of the states", "program": "our DFT code", "known_error": "In our tests on 61 crystals, our DFT code and VASP agreed within 0.05 eV on a centre and 1 point on a share nine times in ten, but another choice of orbitals often changes a share by 10 to 60% of itself, and typically moves a centre by 0.1 eV, or by 0.3 for an early metal's d and 0.7 for a metal's p."}, "notes": ["Our DFT code projects the states on free atoms' orbitals, made orthogonal by Löwdin's method, and our own script averages over energy, so counts and shares are approximate.", "A shell's centre is the mean energy of the middle 80% of its filled states, over all its element's atoms, and its marks are the means around their 10% and 90% points. Its count includes its share of the bonds, so a formally empty shell has one too.", "Energies are from the Fermi level, and states are counted down to −12 eV, or −17 for Zr 4d, Ge 4s and Ge 4p. A shell may have gaps between its marks, so its centre is a mean and needn't be a level. Weight in a distant band can pull a mark far out, and the centre too.", "Densities of states are of both spins, and are converged to about 5%, except beside narrow peaks and in dips. Those at the Fermi level are averaged over about 0.1 eV, so beside a steep edge they take in its tail.", "The rest of the states lies in shells that aren't named, such as most elements' outer s, or in no orbital, as between the atoms. Most metals' empty p shells aren't projected on, so their neighbours' counts and shares take in part of that weight.", "The remaining notes are on the crystal's structure and ground state.", "r²SCAN can give a metal moments that are too large, or that the real one lacks, and can choose the wrong order.", "r²SCAN's large moments on Mn made several metals' volumes over 5% too large in our tests."], "caution": "The crystal's structure or ground state is in some doubt; see the notes after the results.", "structure": {"origin_choice": 2, "cell": {"a": 3.862, "c": 7.022}, "sites": [["Zr", "2c", 0.25, 0.25, 0.3475], ["Mn", "2a", 0.75, 0.25, 0], ["Ge", "2c", 0.25, 0.25, 0.7472]], "relaxed_in": "r²SCAN", "starting_structure": "a calculated one from the Open Quantum Materials Database"}, "values": {"filled_shells": {"Zr 4d": {"electrons_per_atom": 3.1, "centre_eV": -2.12, "lower_mark_eV": -6.0, "upper_mark_eV": -0.6}, "Mn 3d": {"electrons_per_atom": 5.6, "centre_eV": -2.91, "lower_mark_eV": -4.5, "upper_mark_eV": -1.0}, "Ge 4s": {"electrons_per_atom": 1.4, "centre_eV": -9.42, "lower_mark_eV": -10.2, "upper_mark_eV": -6.7}, "Ge 4p": {"electrons_per_atom": 3.3, "centre_eV": -3.25, "lower_mark_eV": -5.2, "upper_mark_eV": -1.3}}, "states_at_the_fermi_level_per_eV_per_atom": 0.43, "mean_states_per_eV_per_atom_in_ranges_from_the_fermi_level": {"−1.5 to 0 eV": 0.71, "−0.3 to 0 eV": 0.38, "0 to 0.3 eV": 0.6, "0 to 1.5 eV": 0.62}, "shares_at_the_fermi_level_percent": {"Zr 4d": 50, "Mn 3d": 32, "Ge 4p": 9, "Ge 4s": 1, "the rest": 8}, "states_at_the_fermi_level_per_eV_per_atom_of_its_element": {"Zr 4d": 0.64, "Mn 3d": 0.42, "Ge 4s": 0.011, "Ge 4p": 0.12}}, "ground_state": {"method": "r²SCAN", "program": "our DFT code", "energy_above_hull_meV_per_atom": 43, "magnetic_order": "ferromagnetic"}, "notes_on_the_results": {"notes": ["Within 1.5 eV of the Fermi level the density of states, per eV and atom and averaged over about 0.1 eV, is highest (1.49) at −1.25 eV. It stays above half of that from −1.48 to −0.88 eV. Within 1.5 eV of the Fermi level it is lowest (0.36) at −0.15 eV.", "The remaining notes are on the crystal's structure and ground state.", "The crystal lies 43 meV per atom above another structure of this formula, one built by analogy with a form of HfMnGe, in space group P-62m.", "Another structure of this formula, one from the Materials Project in space group Pnma, lies 38 meV per atom below the crystal."]}, "run_times": {"this_property": ["Our DFT code, r²SCAN single point with density of states (6 atoms, 405 k-points, 2,890-point k-mesh for the density of states, spin-polarised): 24 s on 16 vCPUs (AMD EPYC)."]}}